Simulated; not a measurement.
{"formula": "Ba2YInTe5", "space_group": "Cmc2_1", "property": "relaxed structure and ground state", "method": {"name": "PBEsol", "program": "dft", "in_general": "The crystal is relaxed with density functional theory in a plane-wave PAW code, using PBEsol, a GGA functional, with spin. DFT starts from a learned potential's guess (PET-MAD or PET-OMat) where that lies near the starting structure, and from the starting structure too where the guess goes far. A few collinear magnetic orders are tried wherever a moment survives, and the relaxation keeps the starting symmetry unless such an order lowers it. All this is at 0 K, for perfectly ordered crystals, without zero-point energy, spin–orbit coupling, a Hubbard U or long-range dispersion forces.", "caveats": ["Spin–orbit coupling, which is left out, may narrow this gap. In our tests on 257 tellurides, pooled over methods from PBE and r²SCAN to hybrids and G₀W₀, it took 0.2 eV off the gap in the median, and up to 0.6."]}, "structure": {"cell": {"a": 4.508, "b": 20.003, "c": 13.943}, "sites": [["Ba", "4a", 0, 0.1193, 0], ["Ba", "4a", 0, 0.1304, 0.3677], ["Y", "4a", 0, 0.209, 0.6661], ["In", "4a", 0, 0.4441, 0.2464], ["Te", "4a", 0, 0.0496, 0.6254], ["Te", "4a", 0, 0.292, 0.0213], ["Te", "4a", 0, 0.3093, 0.3205], ["Te", "4a", 0, 0.3572, 0.6818], ["Te", "4a", 0, 0.4954, 0.9226]], "relaxed_in": "PBEsol", "starting_structure": "a measured one from the Crystallography Open Database", "before_relaxation": {"space_group": "Cmc2_1", "cell": {"a": 4.514, "b": 20.087, "c": 14.093}, "sites": [["Ba", "4a", 0, 0.119, 0], ["Ba", "4a", 0, 0.1306, 0.3666], ["Y", "4a", 0, 0.2092, 0.6642], ["In", "4a", 0, 0.4444, 0.2483], ["Te", "4a", 0, 0.0492, 0.6314], ["Te", "4a", 0, 0.292, 0.0205], ["Te", "4a", 0, 0.31, 0.3173], ["Te", "4a", 0, 0.3569, 0.6813], ["Te", "4a", 0, 0.4957, 0.9205]]}}, "values": {"volume_Å3_per_atom": 34.92, "density_g_per_cm3": 5.9, "formation_energy_eV_per_atom": -1.312, "band_gap_eV": 0.64, "least_direct_gap_eV": 0.64, "magnetic_order": "none"}, "measured": ["Measured at 153 K: a = 4.514 Å, b = 20.087 Å and c = 14.093 Å (Yin et al., Inorganic Chemistry, 2012; COD 4330894). The relaxed volume is 1.6% smaller. In the measured cell, the relaxed fractional coordinates put every atom within 0.09 Å of its measured place."], "notes_on_the_results": {"notes": ["Relaxed Ba₂YInTe₅: space group Cmc2_1, 18 atoms in the primitive cell, 34.92 Å³ per atom, 5.90 g/cm³", "Neighbours: Ba1 and Ba2 have 8 Te at 3.42 to 3.94 Å. Y has 6 Te at 2.97 to 3.24 Å [YTe₆ octahedron, angles 83 to 96°]. In has 4 Te (1 at 2.74, 2 at 2.82 and 1 at 2.89 Å) [InTe₄, with angles of 95, 105, 106 and 121°]. Te1 has 2 In at 2.82 Å (106° apart), 1 Y at 3.24 Å and 2 Ba at 3.80 and 3.94 Å. Te2 has 2 Y at 3.03 Å (96° apart) and 3 Ba at 3.47 Å. Te3 has 1 In at 2.89 Å, 2 Y at 3.14 Å and 3 Ba (1 at 3.64 and 2 at 3.66 Å). Te4 has 1 Y at 2.97 Å and 4 Ba (2 at 3.42 and 2 at 3.44 Å). Te5 has 1 In at 2.74 Å and 4 Ba (2 at 3.46 and 2 at 3.52 Å). The shortest Y–In distance is 3.96 Å.", "Formation energy: −1.312 eV per atom, from bcc Ba (space group Im-3m), hcp Y (space group P6_3/mmc), tetragonal In (space group I4/mmm) and trigonal Te (space group P3_121).", "Magnetism: no moments survive from a start with parallel spins.", "Band gap (PBEsol): 0.64 eV, direct, at Γ. Spin–orbit coupling, which is left out, may narrow this gap. In our tests on 257 tellurides, pooled over methods from PBE and r²SCAN to hybrids and G₀W₀, it took 0.2 eV off the gap in the median, and up to 0.6."]}, "run_times": {"this_calculation": ["PBEsol single point, 3 runs (18 atoms): from 32 s (81 k-points) to 61 s (20 k-points, spin-polarised) on 4 vCPUs (AMD EPYC), summing to 2.2 min.", "PBEsol relaxation (18 atoms, 40 k-points, 8 steps): 42 s on 16 vCPUs (Intel Xeon).", "PBEsol single point with band energies (18 atoms, 40 k-points, bands at 66 k-points): 36 s on 16 vCPUs (Intel Xeon).", "PBEsol single point with band energies (18 atoms, 40 k-points, bands at 16 k-points): 38 s on 4 vCPUs (AMD EPYC).", "Together these used 32 vCPU-minutes."]}}